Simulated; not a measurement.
{"formula": "TaBSe", "space_group": "R-3m", "property": "orbital make-up of the electronic states", "method": {"name": "r²SCAN+rVV10, with Löwdin's projections of the states", "program": "our DFT code", "known_error": "In our tests on 61 crystals, our DFT code and VASP agreed within 0.05 eV on a centre and 1 point on a share nine times in ten, but another choice of orbitals often changes a share by 10 to 60% of itself, and typically moves a centre by 0.1 eV, or by 0.3 for an early metal's d and 0.7 for a metal's p."}, "notes": ["Our DFT code projects the states on free atoms' orbitals, made orthogonal by Löwdin's method, and our own script averages over energy, so counts and shares are approximate.", "A shell's centre is the mean energy of the middle 80% of its filled states, over all its element's atoms, and its marks are the means around their 10% and 90% points. Its count includes its share of the bonds, so a formally empty shell has one too.", "Energies are from the Fermi level, and states are counted down to −17 eV. A shell may have gaps between its marks, so its centre is a mean and needn't be a level. Weight in a distant band can pull a mark far out, and the centre too.", "Densities of states are of both spins, and are converged to about 5%, except beside narrow peaks and in dips. Those at the Fermi level are averaged over about 0.1 eV, so beside a steep edge they take in its tail.", "The rest of the states lies in shells that aren't named, such as most elements' outer s, or in no orbital, as between the atoms. Most metals' empty p shells aren't projected on, so their neighbours' counts and shares take in part of that weight.", "These states are calculated without spin–orbit coupling, which would split Se 4p and Ta 5d."], "structure": {"cell": {"a": 3.246, "c": 29.65}, "sites": [["Ta", "6c", 0, 0, 0.0521], ["B", "6c", 0, 0, 0.3338], ["Se", "6c", 0, 0, 0.2215]], "relaxed_in": "r²SCAN+rVV10", "starting_structure": "a calculated one from the Alexandria database"}, "values": {"filled_shells": {"Ta 5d": {"electrons_per_atom": 4.0, "centre_eV": null, "lower_mark_eV": null, "upper_mark_eV": -1.3}, "B 2p": {"electrons_per_atom": 2.5, "centre_eV": null, "lower_mark_eV": null, "upper_mark_eV": -2.6}, "Se 4p": {"electrons_per_atom": 4.2, "centre_eV": -3.69, "lower_mark_eV": -6.0, "upper_mark_eV": -1.6}}, "states_at_the_fermi_level_per_eV_per_atom": 0.16, "mean_states_per_eV_per_atom_in_ranges_from_the_fermi_level": {"−1.5 to 0 eV": 0.2, "−0.3 to 0 eV": 0.13, "0 to 0.3 eV": 0.24, "0 to 1.5 eV": 0.21}, "shares_at_the_fermi_level_percent": {"Ta 5d": 66, "Se 4p": 22, "B 2p": 9, "the rest": 3}, "states_at_the_fermi_level_per_eV_per_atom_of_its_element": {"Ta 5d": 0.32, "B 2p": 0.044, "Se 4p": 0.1}}, "ground_state": {"method": "r²SCAN+rVV10", "program": "our DFT code", "energy_above_hull_meV_per_atom": 0, "magnetic_order": "none"}, "notes_on_the_results": {"notes": ["Part of Ta 5d lies far down, among the s bands, which pull its lower mark down to −9.9 eV, and can pull its centre too, which comes out at −4.06 eV, so neither is given as a value.", "Part of B 2p lies far down, among the s bands, which pull its lower mark down to −10.6 eV, and can pull its centre too, which comes out at −6.02 eV, so neither is given as a value.", "Within 1.5 eV of the Fermi level the density of states, per eV and atom and averaged over about 0.1 eV, is highest (0.50) at the lower end of that range. Within 1.5 eV of the Fermi level it is lowest (0.10) at −0.15 eV."]}, "run_times": {"this_property": ["Our DFT code, r²SCAN+rVV10 single point with density of states (6 atoms, 13×13×13 k-mesh, 23×23×23 k-mesh for the density of states): 27 s on 16 vCPUs (AMD EPYC)."]}}